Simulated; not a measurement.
{"formula": "Rb2NaRhCl6", "space_group": "P-3m1", "property": "refractive index and optical absorption", "method": {"name": "r²SCAN+rVV10 by independent particles, moved to HSE06's gap, without excitons, local fields, phonons or spin–orbit coupling", "program": "dft", "known_error": "In our tests on 54 crystals with direct gaps over 1.2 eV, it missed the refractive index measured below the gap by 3% on average, while Abbe numbers were about a quarter too high, and absorption near the edge was often only half the measured."}, "notes": ["If this gap lies between the filled and the empty d levels of Rh, excitations within that shell can absorb light far below it.", "The onsets share the error of HSE06's gap. In our tests on 13 compounds of Ru, Rh or Os without moments, to which it gave under 2.3 eV, HSE06's gap was always wider than the measured one, by 0.35 eV on average.", "The remaining notes are on the crystal's structure and ground state.", "In our tests on compounds of Rh, Ir, Pd, Pt or Au with oxygen or a halogen, the gap in r²SCAN+rVV10 was typically 30 to 50% narrower than HSE06's, which may itself be too wide."], "structure": {"cell": {"a": 6.935, "c": 6.428}, "sites": [["Rb", "2d", "1/3", "2/3", 0.2949], ["Na", "1a", 0, 0, 0], ["Rh", "1b", 0, 0, 0.5], ["Cl", "6i", 0.1612, 0.8388, 0.7109]], "relaxed_in": "r²SCAN+rVV10", "starting_structure": "a calculated one, made by putting other elements into a structure from the Materials Project or the Crystallography Open Database and relaxing it with the learned potential PET-OMat"}, "values": {"refractive_index_at_long_wavelengths": 1.77, "electronic_permittivity": 3.14, "refractive_index_at_589_nm": 1.81, "refractive_index_at_589_nm_by_polarisation": {"across c": 1.82, "along c": 1.81}, "birefringence_at_long_wavelengths": 0.009, "birefringence_at_589_nm": 0.012, "abbe_number": 24, "onset_of_direct_absorption_at_1_per_μm_eV": 3.67, "onset_above_band_gap_eV": 0.26, "onset_of_direct_absorption_at_10_per_μm_eV": 4.83, "direct_absorption_at_589_nm_per_μm": 0, "efficiency_of_an_ideal_solar_cell_0.5_μm_thick_by_direct_absorption_percent": 0.7}, "ground_state": {"method": "r²SCAN+rVV10", "program": "dft", "energy_above_hull_meV_per_atom": 5, "magnetic_order": "none"}, "notes_on_the_results": {"notes": ["Every transition is moved up by 1.38 eV, which makes the least direct gap 3.46 eV, as in HSE06. The band gap in HSE06 is 3.41 eV, and without phonons nothing is absorbed between the two.", "The transition across r²SCAN+rVV10's least direct gap, at M, is forbidden or nearly so: its Kane energy 2|p|²/m is under 0.01 eV. The first transition at that point whose mean Kane energy is 1 eV or more lies 2.87 eV higher.", "The polarisations' onsets lie close together: their spread, from where one reaches 1 per μm to where all do, is 0.06 eV.", "Up to 10 eV, the mean ε₂, smoothed by 0.1 eV, has peaks of 0.23 at 3.9 eV, 5.0 at 5.3 eV and 5.1 at 6.9 eV."]}, "run_times": {"this_property": ["HSE06 single point with band energies (10 atoms, 48 k-points, bands at 1 k-point): 12 s on 16 vCPUs (AMD EPYC).", "r²SCAN+rVV10 single point with independent-particle optics (10 atoms, 80 k-points, 97 bands, k·p interpolation between the k-points): 29 s on 4 vCPUs (AMD EPYC).", "r²SCAN+rVV10 single point with independent-particle optics (10 atoms, 80 k-points, 1 k-point for the optics, 24 empty bands): 17 s on 4 vCPUs (AMD EPYC).", "Together these used 6.3 vCPU-minutes."]}}